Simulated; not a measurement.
{"formula": "WRu3", "space_group": "I4/mmm", "property": "electric field gradients and quadrupole couplings", "method": {"name": "r²SCAN", "program": "dft", "known_error": "In our tests on 74 crystals, 83 quadrupole couplings of various elements lay typically 10% from the measured ones, and within 25% four times in five, though small ones can be far off."}, "notes": ["The gradients are for atoms at rest. Vzz is the tensor's principal value of largest size. A coupling is the size of eQVzz/h, for the isotope's tabulated quadrupole moment Q (Stone, IAEA, INDC(NDS)-0833, 2021). A site's number counts its element's sites in the structure's order.", "Spin–orbit coupling is left out, which can move the gradients at and beside W. In our tests it moved some heavy elements' by next to nothing, and Bi's in Bi₂Se₃ by over half.", "We haven't compared a gradient at W with measurement, so the known error doesn't cover it."], "caution": "Some of these results are doubtful; see the notes after them.", "structure": {"cell": {"a": 3.829, "c": 15.378}, "sites": [["W", "4e", 0, 0, 0.1238], ["Ru", "4c", 0, 0.5, 0], ["Ru", "4d", 0, 0.5, 0.25], ["Ru", "4e", 0, 0, 0.374]], "relaxed_in": "r²SCAN", "starting_structure": "a calculated one from the Alexandria database"}, "values": {"sites": {"W": {"Vzz_1e21_V_per_m2": -2.19, "asymmetry": 0.0}, "Ru1": {"Vzz_1e21_V_per_m2": -0.94, "asymmetry": 0.32, "Vzz_axis": "along c", "isotope": "101Ru", "quadrupole_coupling_size_MHz": 10.4, "highest_NQR_line_MHz": 3.07}, "Ru2": {"Vzz_1e21_V_per_m2": 0.68, "asymmetry": 0.0, "Vzz_axis": "along c", "isotope": "101Ru", "quadrupole_coupling_size_MHz": 7.55, "highest_NQR_line_MHz": 2.26}, "Ru3": {"Vzz_1e21_V_per_m2": -1.48, "asymmetry": 0.0, "Vzz_axis": "along c", "isotope": "101Ru", "quadrupole_coupling_size_MHz": 16.5, "highest_NQR_line_MHz": 4.94}}}, "ground_state": {"method": "r²SCAN", "program": "dft", "energy_above_hull_meV_per_atom": 59, "magnetic_order": "none"}, "notes_on_the_results": {"notes": ["At Ru1, a coarser mesh of k-points changes the gradient by 6%.", "At Ru2, a coarser mesh of k-points changes the gradient by 13%.", "At Ru3, a coarser mesh of k-points changes the gradient by 8%.", "By Löwdin's projections, Ru1's d orbitals hold 7.24 electrons, and dxy + dx²−y² − (dxz + dyz)/2 − dz² is −0.04, with z along the axis of Vzz; Ru2's d orbitals hold 7.24 electrons, and dxy + dx²−y² − (dxz + dyz)/2 − dz² is −0.02, with z along the axis of Vzz; Ru3's d orbitals hold 7.23 electrons, and dxy + dx²−y² − (dxz + dyz)/2 − dz² is +0.01, with z along the axis of Vzz. These counts move charge from anions to cations, so they compare only between sites with like neighbours, and to about 0.03 electron. A positive imbalance makes Vzz more positive, but uneven p orbitals, which aren't counted, often outweigh it.", "At W, a coarser mesh of k-points may change the gradient by up to a quarter, or by 0.04 × 10²¹ V/m² where it is small.", "The remaining notes are on the crystal's structure and ground state.", "The crystal lies 59 meV per atom above another structure of this formula, one from the Materials Project in space group P6_3/mmc."]}, "run_times": {"this_property": ["r²SCAN single point with electric field gradients (8 atoms, 3,888 k-points): 18 s on 16 vCPUs (AMD EPYC).", "r²SCAN single point with electric field gradients (8 atoms, 1,728 k-points): 30 s on 4 vCPUs (AMD EPYC).", "r²SCAN single point (8 atoms, 800 k-points): 16 s on 4 vCPUs (AMD EPYC).", "Together these used 7.9 vCPU-minutes."]}}